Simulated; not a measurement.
{"formula": "DyRu2Ge2", "space_group": "I4/mmm", "property": "Bader charges", "method": {"name": "r²SCAN, with Bader's analysis of the density", "program": "our DFT code", "known_error": "In our tests on ten compounds of lanthanides with 4f in the core, our DFT code's charge on the lanthanide was 0.03 to 0.08 e higher than VASP's, and no other element's differed by more."}, "notes": ["A Bader charge is not an oxidation state: in a salt it's usually smaller, and in an alloy it also counts how the atoms share the space.", "Our own script averages the atoms' charges, and gives any maximum of the density on a bond between two like atoms of a non-metal or metalloid to those atoms.", "Electrons between the atoms, as in an electride, count as an atom's unless the density has a maximum there.", "The remaining notes are on the crystal's structure and ground state.", "Dy is calculated as trivalent, with its 4f electrons held in the core, so their moment and levels are left out. Its PAW file is pslibrary's, regenerated with an added f projector that was set by agreement with VASP."], "structure": {"cell": {"a": 4.236, "c": 9.78}, "sites": [["Dy", "2a", 0, 0, 0], ["Ru", "4d", 0, 0.5, 0.25], ["Ge", "4e", 0, 0, 0.3692]], "relaxed_in": "r²SCAN", "starting_structure": "a calculated one from the Materials Project"}, "values": {"mean_charges_e": {"Dy": 1.71, "Ru": -0.66, "Ge": -0.19}, "mean_basin_volumes_Å3": {"Dy": 16.6, "Ru": 18.9, "Ge": 16.7}}, "ground_state": {"method": "r²SCAN", "program": "our DFT code", "energy_above_hull_meV_per_atom": 0, "magnetic_order_without_4f_moments": "none"}, "run_times": {"this_property": ["Our DFT code, r²SCAN single point with Bader charges (5 atoms, 972 k-points): 17 s on 4 vCPUs (AMD EPYC)."]}}